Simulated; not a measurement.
{"formula": "CuGaTeSe", "space_group": "I2_12_12_1", "property": "refractive index and optical absorption", "method": {"name": "r²SCAN+rVV10 by independent particles, moved to HSE06's gap, without excitons, local fields, phonons or spin–orbit coupling", "program": "dft", "known_error": "In our tests on 54 crystals with direct gaps over 1.2 eV, it missed the refractive index measured below the gap by 3% on average, while Abbe numbers were about a quarter too high, and absorption near the edge was often only half the measured."}, "notes": ["The onsets share the error of HSE06's gap. In our tests on 80 compounds of Cu or Ag, HSE06 missed the measured gap by 0.35 eV on average, and was usually too narrow.", "The remaining notes are on the crystal's structure and ground state.", "r²SCAN+rVV10 puts Cu's and Ag's filled d levels too high, so such a compound's gap is typically 0.6 to 1.1 eV too narrow, and can close.", "With spin–orbit coupling a gap in r²SCAN+rVV10 is usually too narrow, so it needn't be nearer the real one than the gap without."], "caution": "Some of these results are doubtful; see the notes after them.", "values": {"refractive_index_at_long_wavelengths": 3.06, "electronic_permittivity": 9.38, "refractive_index_at_589_nm": 3.56, "refractive_index_at_589_nm_by_polarisation": {"along a": 3.58, "along b": 3.56, "along c": 3.54}, "birefringence_at_long_wavelengths": 0.031, "birefringence_at_589_nm": 0.041, "abbe_number": null, "onset_of_direct_absorption_at_1_per_μm_eV": 1.27, "onset_above_band_gap_eV": 0.04, "onset_of_direct_absorption_at_10_per_μm_eV": 2.29, "direct_absorption_at_589_nm_per_μm": 6.9, "efficiency_of_an_ideal_solar_cell_0.5_μm_thick_by_direct_absorption_percent": 31.3}, "structure": {"cell": {"a": 5.789, "b": 5.816, "c": 11.484}, "sites": [["Cu", "4c", 0, 0.25, 0.1121], ["Ga", "4c", 0, 0.25, 0.6184], ["Te", "4a", 0.7656, 0, 0.25], ["Se", "4b", 0.25, 0.0001, 0]], "relaxed_in": "r²SCAN+rVV10", "starting_structure": "a calculated one from the Materials Project"}, "ground_state": {"method": "r²SCAN+rVV10", "program": "dft", "energy_above_hull_meV_per_atom": 24, "magnetic_order": "none"}, "notes_on_the_results": {"notes": ["Every transition is moved up by 0.67 eV, which makes the least direct gap 1.23 eV, as in HSE06. That is also its band gap.", "The transition across r²SCAN+rVV10's least direct gap, at Γ, is allowed: its Kane energy 2|p|²/m is 4.66 eV, as a mean over polarisations (6.9 along a, 0.00 along b and 7.0 along c). That is summed over the 2 transitions within about 0.03 eV of the lowest. Another strong transition lies only 0.06 eV higher, and isn't counted.", "The polarisations' onsets lie close together: their spread, from where one reaches 1 per μm to where all do, is 0.07 eV.", "Up to 8 eV, the mean ε₂, smoothed, has peaks of 8.7 at 2.6 eV, 9.6 at 4.6 eV and 11 at 6.1 eV.", "Light of 589 nm lies above the direct gap, so the index there is the real part of a complex one, which we haven't tested and which can change fast with the wavelength. The mean index rises by 0.3447 from 656 to 486 nm, for an Abbe number of 7.4, which doesn't count, since the crystal absorbs at or near those wavelengths.", "Sunlight (AM1.5G) offers 38.7 mA/cm² above the band gap of 1.23 eV, of which a film 500 nm thick on a mirror, with no reflection at its front, absorbs 36.5. With only the radiative loss of a perfect absorber with that gap, a film's efficiency would be 31.3%. That is as uncertain as the absorption near the edge.", "The shift exceeds the gap that it corrects, so the strength of the absorption near the edge is uncertain.", "Spin–orbit coupling, which is left out, narrows the least direct gap by 0.18 eV, and may move the onsets by as much. The absorption at 589 nm could then be much stronger."]}, "run_times": {"this_property": ["HSE06 single point with band energies (8 atoms, 75 k-points, bands at 1 k-point): 29 s on 16 vCPUs (AMD EPYC).", "r²SCAN+rVV10 single point with independent-particle optics, 2 runs (8 atoms, 200 k-points): 51 s (1 k-point for the optics, 13 empty bands) and 9.8 min (36 empty bands) on 4 vCPUs (AMD EPYC).", "Together these used 51 vCPU-minutes."]}}